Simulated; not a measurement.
{"formula": "MnFe2InC", "space_group": "C2/m", "property": "band gap", "method": {"name": "HSE06, without phonons or spin–orbit coupling", "program": "dft", "known_error": "In our tests HSE06 closed several narrow gaps, of up to 0.3 eV, and an optical one of 0.75 eV. A zero can also be false where the real crystal has a lower symmetry."}, "notes": ["The remaining notes are on the crystal's structure and ground state.", "r²SCAN puts the magnetic metals Cr, Fe and Co too low in energy beside many of their compounds, so one that has been made can seem unstable, most of all where that element is among its competing phases.", "r²SCAN can give a metal moments that are too large, or that the real one lacks, and can choose the wrong order."], "values": {"band_gap_eV": 0.0}, "structure": {"cell": {"a": 5.741, "b": 5.453, "c": 4.045, "beta": 92.51}, "sites": [["Mn", "2a", 0, 0, 0], ["Fe", "4f", 0.25, 0.25, 0.5], ["In", "2b", 0, 0.5, 0], ["C", "2c", 0, 0, 0.5]], "relaxed_in": "r²SCAN", "starting_structure": "a calculated one from the Alexandria database"}, "ground_state": {"method": "r²SCAN", "program": "dft", "energy_above_hull_meV_per_atom": 68, "band_gap_eV": 0.0, "magnetic_order": "antiferromagnetic"}, "notes_on_the_results": {"notes": ["The remaining notes are on the crystal's structure and ground state.", "The crystal's relaxation began in space group P4/mmm with 5 atoms in the primitive cell, and didn't keep that symmetry."]}, "run_times": {"this_property": ["HSE06 single point with band energies (10 atoms, 5×5×5 k-mesh, bands at 16 k-points, spin-polarised): 40 s on 16 vCPUs (AMD EPYC).", "HSE06 single point (10 atoms, 5×5×5 k-mesh, spin-polarised): 45 s on 16 vCPUs (AMD EPYC).", "Together these used 23 vCPU-minutes."]}}